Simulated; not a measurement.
{"formula": "C12H10O4S2", "space_group": "P-1", "property": "refractive index and optical absorption", "method": {"name": "r²SCAN+rVV10 by independent particles, moved to HSE06's gap, without excitons, local fields, phonons or spin–orbit coupling", "program": "dft", "known_error": "In our tests on three crystals of molecules or rare-gas atoms the refractive index was 6 to 9% too high, partly because their relaxed cells are denser than the measured ones."}, "notes": ["Local fields, which are strong in a molecule or a molecular ion, would lower the index most along its bonds, and can halve the birefringence, though they hardly changed a carbonate's.", "The onsets rest on HSE06's gap, which is too narrow in such crystals, and leave out excitons, which lower a real edge and so take back much of that error, or reverse it. In our two tests, that gap lay 0.3 and 0.4 eV above the measured edge of absorption.", "Coordinates of k are in the reciprocal axes of the conventional cell.", "The remaining notes are on the crystal's structure and ground state.", "In a crystal of molecules, the gap in r²SCAN+rVV10 was typically 35 to 45% narrower than by G₀W₀ in our tests."], "structure": {"cell": {"a": 3.777, "b": 5.884, "c": 13.473, "alpha": 79.19, "beta": 90.42, "gamma": 73.99}, "sites": [["C", "2i", 0.0664, 0.0171, 0.4502], ["C", "2i", 0.1062, 0.7432, 0.0906], ["C", "2i", 0.2167, 0.1887, 0.2784], ["C", "2i", 0.2598, 0.3441, 0.1841], ["C", "2i", 0.2694, 0.8447, 0.3998], ["C", "2i", 0.3558, 0.9416, 0.303], ["H", "2i", -0.0071, 0.6972, 0.025], ["H", "2i", 0.0531, 0.0806, 0.8975], ["H", "2i", 0.3496, 0.6539, 0.4324], ["H", "2i", 0.3942, 0.7358, 0.0805], ["H", "2i", 0.5162, 0.8373, 0.2522], ["O", "2i", 0.0753, 0.5758, 0.1814], ["O", "2i", 0.4424, 0.2728, 0.1164], ["S", "2i", 0.0178, 0.6985, 0.6241]], "relaxed_in": "r²SCAN+rVV10", "starting_structure": "a measured one from the Crystallography Open Database"}, "values": {"refractive_index_at_long_wavelengths": 1.94, "electronic_permittivity": 3.85, "refractive_index_at_589_nm": 2.1, "refractive_index_at_589_nm_by_polarisation": {"at 27° from a": 1.59, "at 31° from b": 2.02, "at 29° from c": 2.69}, "birefringence_at_long_wavelengths": 0.743, "birefringence_at_589_nm": 1.103, "abbe_number": 4.9, "onset_of_direct_absorption_at_1_per_μm_eV": 2.82, "onset_above_band_gap_eV": 0.04, "onset_of_direct_absorption_at_10_per_μm_eV": 2.89, "direct_absorption_at_589_nm_per_μm": 0, "efficiency_of_an_ideal_solar_cell_0.5_μm_thick_by_direct_absorption_percent": 5.8}, "ground_state": {"method": "r²SCAN+rVV10", "program": "dft", "energy_above_hull_meV_per_atom": 221, "magnetic_order": "none"}, "notes_on_the_results": {"notes": ["Every transition is moved up by 0.61 eV, which makes the least direct gap 2.82 eV, as in HSE06. The band gap in HSE06 is 2.78 eV, and without phonons nothing is absorbed between the two.", "The transition across r²SCAN+rVV10's least direct gap, at the zone-boundary point k = (0.5, 0.5, 0.5), is allowed: its Kane energy 2|p|²/m is 1.19 eV, as a mean over polarisations.", "Some polarisation reaches 1 per μm at 2.82 eV, but from 3.44 to 3.70 eV none does, and only at 4.25 eV do they all. The first polarisation lies at 25° from c and the last at 14° from a, 72° apart. In between, the strongest absorption falls back to 0.00 per μm, at 3.54 eV.", "Up to 10 eV, the mean ε₂, smoothed by 0.1 eV, has peaks of 9.2 at 3.2 eV, 0.84 at 4.1 eV, 1.8 at 5.3 eV and 3.0 at 8.9 eV.", "The mean indices, the absorption, its onsets and the efficiency are from n and k averaged over the three principal polarisations, whose permittivities are the eigenvalues of the complex tensor. The electronic permittivity is the mean of those eigenvalues in the static limit, and so needn't be the mean index squared.", "Sunlight (AM1.5G) offers 3.3 mA/cm² above the band gap of 2.78 eV, of which a film 500 nm thick on a mirror, with no reflection at its front, absorbs 2.5. With only the radiative loss of a perfect absorber with that gap, a film's efficiency would be 5.8%.", "At photon energies where a polarisation has a negative ε₁ and an ε₂ under 0.05, it reflects light and hardly absorbs it, so its k counts as zero in the absorption, the onsets and the efficiency. That holds for a uniform film, and for these smeared lines, which have no far tails. Lines with tails could absorb much of that light, and so could a film of very fine grains, unless all three ε₁ are negative. Counting that k would raise the efficiency from 5.8 to 6.7%.", "The remaining notes are on the crystal's structure and ground state.", "Its volume ends 7% smaller than in the measured structure from which it began. The calculation leaves out thermal and zero-point expansion."]}, "run_times": {"this_property": ["HSE06 single point with band energies (28 atoms, 40 k-points, bands at 5 k-points): 22 s on 16 vCPUs (AMD EPYC).", "r²SCAN+rVV10 single point with independent-particle optics (28 atoms, 70 k-points, 116 bands, k·p interpolation between the k-points): 25 s on 16 vCPUs (AMD EPYC).", "r²SCAN+rVV10 single point with independent-particle optics (28 atoms, 70 k-points, 1 k-point for the optics, 37 empty bands): 16 s on 16 vCPUs (AMD EPYC).", "Together these used 17 vCPU-minutes."]}}